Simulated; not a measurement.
{"material": "amorphous Sb₂₂Se₇₈", "nominal_atomic_percent": {"Sb": 22.0, "Se": 78.0}, "how_its_cells_were_made": "A learned potential (a NEP) made 4 melts of about 100 atoms. Molecular dynamics on the forces of r²SCAN+rVV10, by our DFT code at Γ and a low cutoff, cooled them from 1200 to 300 K at 14 K/ps, under 0.3 GPa. The same functional and build, without spin, then relaxed each glass's atoms and volume at 0 K. The load was chosen to bring six trial glasses near their measured densities when a learned potential cooled them. So fast a quench leaves more disorder than a real glass has, and keeps some of its melt's bonds. The composition may really crystallise or unmix.", "cells": 4, "density": {"method": "The volume that r²SCAN+rVV10 gave in our DFT code, after its own quench.", "known_error": "It wasn't checked against measurements of glasses with Sb or Te.", "g_per_cm3": 4.68}, "thermal_conductivity": {"method": "Calculated by the harmonic theory of Allen and Feldman, in r²SCAN+rVV10 without spin, by our plane-wave PAW DFT code. That relaxed each cell's atoms again at its volume, to 0.003 eV/Å, and found its force constants by perturbation theory, at 300 eV and Γ. They were interpolated to 4×4×4 wavevectors, with the long-ranged forces of the Born charges. Those forces are left out in cell 4, and the levels there are smeared by 0.05 eV. A mode's diffusivity sums its couplings to the others by the heat flux, and we gave that sum's delta function a Gaussian's standard deviation of 0.32 to 0.33 meV, which is four spacings of the lower half of the modes. The modes have Bose–Einstein statistics, and the structure is frozen at every temperature. Anharmonicity, the long free paths of sound waves, any electrons' heat and a film's interfaces are left out.", "known_error": "It usually reads low, and it failed its check on changes. For about 35 chalcogenide glasses and films at room temperature, it gave a median of about 0.75 of the measured value, and 0.6 to 1.15 for eight in ten. Most bulk selenides read about 0.7, as did Ge₂Sb₂Te₅, the best-measured film, while one laboratory's films and two Te-rich glasses mostly read high. It followed the changes among bulk Ge–Ga–Se glasses, but among like tellurides it did worse than assuming none. Other temperatures are unchecked, and many such glasses soften or crystallise below 600 K. Those checks were on cells that learned potentials had cooled, and none has tested cells that DFT cooled.", "numerical_tests": "In tests on about ten chalcogenide cells, another k-point moved the value at 300 K by up to 4%, and the recommended 500 eV by about 1% at most. Leaving out the Born charges' forces lowered it by 2 to 6%. VASP's force constants, with our own sum, gave 7% more in one cell. Twice the atoms moved GeSe₂'s by −1 ± 3%.", "cautions": ["Some of these results are doubtful; see the notes after them."], "at_300_k_w_per_m_k": 0.138, "its_standard_error_over_the_cells": 0.004, "by_cell_at_300_k_w_per_m_k": {"1": 0.132, "2": 0.148, "3": 0.133, "4": 0.142}, "thermal_diffusivity_at_300_k_mm2_per_s": 0.109, "by_temperature_w_per_m_k": {"100 K": 0.129, "150 K": 0.134, "200 K": 0.137, "250 K": 0.138, "300 K": 0.138, "400 K": 0.139, "500 K": 0.139, "600 K": 0.14}, "notes_on_the_results": {"cautions": ["In cells 1 and 3, some interpolated modes away from Γ are imaginary, and are left out.", "Cell 4: Its response to a field was very uneven, or off by over 10% by the program's estimate, so it was run again without the field."]}}, "thermodynamics": {"method": "Our harmonic sums over the same r²SCAN+rVV10 modes of our DFT code, at constant volume.", "known_error": "They weren't checked against measurements. They leave out anharmonicity, expansion, the glass transition and the configurational entropy.", "heat_capacity_j_per_g_k": {"100 K": 0.212, "150 K": 0.244, "200 K": 0.259, "250 K": 0.267, "300 K": 0.271, "400 K": 0.276, "500 K": 0.278, "600 K": 0.279}, "vibrational_entropy_at_300_k_j_per_k_and_mole_of_atoms": 45.6, "zero_point_energy_mev_per_atom": 22.8}, "vibrations": {"method": "Our sums over the same harmonic r²SCAN+rVV10 modes and Allen–Feldman diffusivities of our DFT code, with the cells pooled. A participation ratio is 1 where all atoms share a mode's energy equally.", "known_error": "They weren't checked against measurements. In four cells of various glasses, VASP's wavenumbers agreed within about 5 cm⁻¹ (root mean square). So small a cell describes the lowest band poorly, and overstates a localised mode's participation ratio.", "columns": ["per cent of the modes", "their mean diffusivity in mm²/s", "per cent of the conductivity at 300 K", "their mean participation ratio at Γ", "per cent of the infrared intensity at Γ, by the Born charges of cells 1, 2 and 3"], "by_wavenumber_per_cm": {"0 to 20": [4.2, 0.394, 16.0, 0.45, 0.3], "20 to 40": [11.4, 0.25, 27.2, 0.5, 2.1], "40 to 60": [12.9, 0.177, 21.6, 0.5, 3.9], "60 to 80": [12.1, 0.125, 14.4, 0.45, 6.5], "80 to 100": [10.5, 0.091, 8.9, 0.38, 7.9], "100 to 120": [7.9, 0.054, 4.0, 0.27, 5.8], "120 to 140": [4.2, 0.028, 1.1, 0.13, 3.9], "140 to 160": [0.9, 0.02, 0.2, 0.05, 3.5], "160 to 180": [3.1, 0.021, 0.6, 0.08, 17.2], "180 to 200": [7.3, 0.034, 2.3, 0.16, 21.5], "200 to 220": [8.8, 0.031, 2.4, 0.17, 16.1], "220 to 240": [6.4, 0.016, 0.9, 0.11, 6.4], "240 to 260": [5.2, 0.008, 0.3, 0.06, 2.8], "260 to 280": [4.4, 0.004, 0.1, 0.05, 1.7], "280 to 300": [0.5, 0.001, 0.0, 0.03, 0.3]}}, "dielectric_response": {"method": "Perturbation theory in r²SCAN+rVV10 by our DFT code, on one shifted k-point, with the ions' part from the harmonic modes at Γ. One soft mode can dominate that part in a cell, so these are medians over cells 1, 2 and 3.", "known_error": "These weren't checked against measurements, and defect levels in a quenched cell's gap can inflate them. In 99 chalcogenide cells the electronic constant was a median 6% above that of a method in VASP, and the static one 9%.", "electronic_dielectric_constant": 8.85, "static_dielectric_constant": 14.7, "mean_born_charges_e": {"Sb": 2.71, "Se": -0.77}}, "run_times": ["r²SCAN+rVV10 dynamics in our DFT code, for one of a quench's four stages, 16 runs (100 atoms): 2,268 to 7,072 s each on 16 vCPUs (AMD EPYC, Intel Xeon).", "r²SCAN+rVV10 relaxation in our DFT code, 4 runs (100 atoms): 102 to 358 s each on 8 vCPUs (AMD EPYC, Intel Xeon).", "r²SCAN+rVV10 relaxation, perturbation theory with a field and Allen–Feldman sums in our DFT code, 4 runs (100 atoms): 940 to 2,860 s each on 16 vCPUs (Intel Xeon).", "r²SCAN+rVV10 relaxation, perturbation theory and Allen–Feldman sums in our DFT code (100 atoms): 904 s on 16 vCPUs (Intel Xeon)."]}